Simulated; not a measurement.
{"formula": "Sr2EuRuO6", "space_group": "P2_1/c", "property": "magnetic ground state among collinear orders", "method": {"name": "r²SCAN", "program": "dft", "known_error": "On compounds whose moments are Eu's in our tests, it told rightly whether a magnet has a net moment or is an antiferromagnet in 40 of 65, gave a net moment to 25 of the 51 antiferromagnets, and gave moments to all 6 that have no magnetic order. Its competing phases and elements may have used one too. Put on one zero, their energies agreed within 0.13 meV per atom in nine of ten, but about one magnetic run in fifty ended in another state."}, "notes": ["The moments are spins alone, and a site's is that within a sphere whose radius is about 0.4 of its atom's shortest bond. That holds only a third to three quarters of a 4d or 5d ion's spin.", "A label such as O1 counts that element's sites, in the structure's order.", "r²SCAN puts Eu's filled 4f levels too high, which narrows the gap of a compound of divalent Eu or closes it, and its volume can be 5% too small. It also binds trivalent Eu too weakly, by about 0.6 eV for each Eu atom beyond its usual error, in our test against measurement.", "Beside the open 4f shell of trivalent Ce, Eu or Yb, the gap in r²SCAN usually opens at the 4f levels, and was 4 to 8 times too narrow in our tests on five oxides."], "caution": "Some of these results are doubtful; see the notes after them.", "structure": {"cell": {"a": 5.786, "b": 5.887, "c": 9.987, "beta": 124.62}, "sites": [["Sr", "4e", 0.2614, 0.0408, 0.7508], ["Eu", "2a", 0, 0, 0], ["Ru", "2d", 0.5, 0, 0.5], ["O", "4e", 0.191, 0.0223, 0.2695], ["O", "4e", 0.272, 0.6929, 0.0412], ["O", "4e", 0.3543, 0.2301, 0.0444]], "relaxed_in": "r²SCAN", "starting_structure": "a calculated one from the Open Quantum Materials Database"}, "values": {"magnetic_order": "antiferromagnetic", "kind_of_order_is_decided_in_this_method": true, "net_moment_μB_per_formula_unit": 0.0, "site_moments_μB": {"Eu": [5.91, -5.91], "Ru": [1.57, -1.57], "O1": [0.05, -0.05], "O2": [0.14, -0.14], "O3": [0.12, -0.12]}, "list_of_orders": [{"order": "the ground state's order (spins opposed in 2/3 of the Ru–Ru pairs at 5.81 Å, 2/3 of the Eu–Eu pairs at 5.81 Å and 2/3 of the Eu–Ru pairs at 4.12 Å)", "energy_meV_per_magnetic_atom": -32}, {"order": "spins opposed in 2/3 of the Ru–Ru pairs at 5.81 Å, 2/3 of the Eu–Eu pairs at 5.81 Å and half of the Eu–Ru pairs at 4.12 Å", "energy_meV_per_magnetic_atom": -29}, {"order": "spins opposed in 2/3 of the Ru–Ru pairs at 5.81 Å, none of the Eu–Eu pairs at 5.81 Å and half of the Eu–Ru pairs at 4.12 Å", "energy_meV_per_magnetic_atom": -26}, {"order": "spins opposed in all of the Ru–Ru pairs at 5.81 Å, 1/3 of the Eu–Eu pairs at 5.81 Å and half of the Eu–Ru pairs at 4.12 Å", "energy_meV_per_magnetic_atom": -18.8}, {"order": "Eu opposed to Ru (spins opposed in none of the Ru–Ru pairs at 5.81 Å, none of the Eu–Eu pairs at 5.81 Å and all of the Eu–Ru pairs at 4.12 Å)", "energy_meV_per_magnetic_atom": -12.6}, {"order": "parallel spins", "energy_meV_per_magnetic_atom": 0}]}, "ground_state": {"method": "r²SCAN", "program": "dft", "energy_above_hull_meV_per_atom": 0}, "notes_on_the_results": {"notes": ["By their coarse meshes of k-points, the list's energies can be several meV off.", "Its Eu has a moment of about 6 μB, which marks it as trivalent, or nearly so. The real trivalent ion has no moment in its ground state, since its orbital moment, which is left out here, cancels its spin. r²SCAN also puts its one empty majority-spin 4f level at or just above the Fermi level, which closes any real gap or makes it far too narrow.", "Ru spins are opposed in 2/3 of the Ru–Ru pairs at 5.79 Å and in all at 5.85 Å. Eu spins are opposed in 2/3 of the Eu–Eu pairs at 5.79 Å and in all at 5.85 Å. The spins form alternating (010) layers, 2.9 Å apart.", "This is the lowest state found from 19 collinear starts. The list's distances and energies, per Eu or Ru atom, are from rougher runs with fewer k-points, on the structure relaxed from parallel spins. With the two compared states relaxed and with the full k-points, this state lies 35 meV per Eu or Ru atom below parallel spins. The list leaves out further states, from −23 up.", "The ground state leaves out spin–orbit coupling, which is strong on Ru, and can change or remove the moments, and with them the order and any gap."]}}